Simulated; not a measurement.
{"formula": "RuRh3", "space_group": "P4/mmm", "property": "orbital make-up of the electronic states", "method": {"name": "r²SCAN, with Löwdin's projections of the states", "program": "our DFT code", "known_error": "In our tests on 61 crystals, our DFT code and VASP agreed within 0.05 eV on a centre and 1 point on a share nine times in ten, but another choice of orbitals often changes a share by 10 to 60% of itself, and typically moves a centre by 0.1 eV, or by 0.3 for an early metal's d and 0.7 for a metal's p."}, "notes": ["Our DFT code projects the states on free atoms' orbitals, made orthogonal by Löwdin's method, and our own script averages over energy, so counts and shares are approximate.", "A shell's centre is the mean energy of the middle 80% of its filled states, over all its element's atoms, and its marks are the means around their 10% and 90% points. Its count includes its share of the bonds, so a formally empty shell has one too.", "Energies are from the Fermi level, and states are counted down to −12 eV. A shell may have gaps between its marks, so its centre is a mean and needn't be a level. Weight in a distant band can pull a mark far out, and the centre too.", "Densities of states are of both spins, and are converged to about 5%, except beside narrow peaks and in dips. Those at the Fermi level are averaged over about 0.1 eV, so beside a steep edge they take in its tail.", "The rest of the states lies in shells that aren't named, such as most elements' outer s, or in no orbital, as between the atoms. Most metals' empty p shells aren't projected on, so their neighbours' counts and shares take in part of that weight."], "values": {"filled_shells": {"Ru 4d": {"electrons_per_atom": 7.1, "centre_eV": -3.17, "lower_mark_eV": -5.7, "upper_mark_eV": -0.7}, "Rh 4d": {"electrons_per_atom": 8.1, "centre_eV": -3.15, "lower_mark_eV": -5.5, "upper_mark_eV": -0.7}}, "states_at_the_fermi_level_per_eV_per_atom": 1.19, "mean_states_per_eV_per_atom_in_ranges_from_the_fermi_level": {"−1.5 to 0 eV": 1.23, "−0.3 to 0 eV": 1.15, "0 to 0.3 eV": 1.13, "0 to 1.5 eV": 1.17}, "shares_at_the_fermi_level_percent": {"Rh 4d": 73, "Ru 4d": 21, "the rest": 5}, "states_at_the_fermi_level_per_eV_per_atom_of_its_element": {"Ru 4d": 1.01, "Rh 4d": 1.17}}, "structure": {"cell": {"a": 2.679, "c": 7.614}, "sites": [["Ru", "1a", 0, 0, 0], ["Rh", "1b", 0, 0, 0.5], ["Rh", "2h", 0.5, 0.5, 0.246]], "relaxed_in": "r²SCAN", "starting_structure": "a calculated one from the Alexandria database"}, "ground_state": {"method": "r²SCAN", "program": "our DFT code", "energy_above_hull_meV_per_atom": 18, "magnetic_order": "none"}, "notes_on_the_results": {"notes": ["Within 1.5 eV of the Fermi level the density of states, per eV and atom and averaged over about 0.1 eV, is highest (1.68) at +0.80 eV. Within 1.5 eV of the Fermi level it is lowest (0.34) at the upper end of that range."]}, "run_times": {"this_property": ["Our DFT code, r²SCAN single point with density of states (4 atoms, 845 k-points, 5,184-point k-mesh for the density of states): 31 s on 4 vCPUs (Intel Xeon)."]}}